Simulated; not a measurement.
{"formula": "TiMoAs", "space_group": "P-62m", "property": "optical response and colour of a metal", "method": {"name": "r²SCAN", "program": "dft", "known_error": "In our tests on 21 metals, its reflectance near 633 nm missed the measured one by 4 percentage points in the median, but by 19 to 28 in copper, TiN and AuAl₂, and in an earlier test by 38 in VN."}, "notes": ["The spectrum is that of independent particles, without local fields or spin–orbit coupling. The free electrons' damping isn't calculated, but taken as 0.1 eV. The transitions between bands are smeared by 0.1 eV, and their lifetimes, which would smooth peaks and dips, are left out.", "A reflectance is a flat surface's at normal incidence, and the colour is that of its mirror reflection in daylight. They and ε are means over polarisations. The film is free-standing and has that mean ε, and the sunlight is AM1.5G. The sphere is far smaller than the wavelength, and a value for a range is a mean over photon energy.", "The lowest plasmon is taken as the first energy at which ε₁ rises through zero with an ε₂ under 2, or under 5 if that zero is sharp. The strongest peak of energy loss can lie far higher. Over 8 eV ε₁ often grazes zero, so the plasmon can be many eV wide, and another zero could have counted. Its energy hasn't been tested against measurement."], "values": {"unscreened_plasma_energy_of_free_electrons_eV": 2.31, "least_unscreened_plasma_energy_over_polarisations_eV": 1.81, "polarisation_of_plasmon_and_onset": "along c", "lowest_plasmon_eV": 21.49, "interband_onset_eV": null, "reflectance_percent": {"450 nm": 57, "550 nm": 57, "633 nm": 60, "650 nm": 61}, "permittivity_at_633_nm": {"ε1": 7.8, "ε2": 37}, "interband_ε2": {"0.5 eV": 29, "0.75 eV": 27, "1 eV": 25, "1.25 eV": 27, "1.5 eV": 28, "2 eV": 35, "3 eV": 24, "5 eV": 8.4}, "colour_CIELAB": {"L*": 81, "a*": 1, "b*": 1, "C*": 2}, "sunlight_absorbed_by_an_opaque_piece_percent": 43, "daylight_through_a_10_nm_film_percent": 14, "width_of_hyperbolic_range_eV": 0.0, "absorption_of_a_small_sphere_in_water_um2_per_um3": {"400 to 700 nm": 9.0, "700 to 1350 nm": 2.7}, "mean_interband_ε2_from_800_to_2500_nm": 27}, "structure": {"cell": {"a": 6.92, "c": 3.361}, "sites": [["Ti", "3f", 0.4005, 0, 0], ["Mo", "3g", 0.7384, 0, 0.5], ["As", "1a", 0, 0, 0], ["As", "2d", "1/3", "2/3", 0.5]], "relaxed_in": "r²SCAN", "starting_structure": "a calculated one from the Alexandria database"}, "ground_state": {"method": "r²SCAN", "program": "dft", "energy_above_hull_meV_per_atom": 39, "magnetic_order": "none"}, "notes_on_the_results": {"notes": ["The free electrons' plasma energy is 2.31 eV (1.8 across c and 3.1 along c). The plasmon is given for light polarised along c, where the crystal conducts best. That polarisation's ε₁ first rises through zero at 0.56 eV, but with an ε₂ of 23 that is too damped to count as a plasmon. The lowest zero that is sharp, or has little loss, is the plasmon at 21.49 eV.", "Up to 8 eV, the mean ε₂ of the transitions between bands has local peaks of 39 at 1.8 eV and 11 at 5.6 eV. For light polarised along c, the ε₂ of the transitions between bands is already over 1 at 0.3 eV, the lowest energy that is looked at, so no onset is given. A clear window, in which it stays under 1 just above the plasmon, is looked for only where the plasmon lies under 5 eV.", "At 633 nm, depending on the polarisation, it reflects 62% across c and 57% along c, a contrast of 5 points.", "Between 0.5 and 5 eV, a small sphere of it in water absorbs with its most prominent peak at 4.72 eV, where its cross-section for each volume is 64 μm² per μm³ and ε is −2.3 + 6.7i for the polarisation that absorbs most. The sphere's plasmon needs ε₁ near −3.5 and a small ε₂.", "From 2.59 eV to 2.85 eV, ε₁ is negative for one polarisation and positive for another, and that is the widest of several such stretches. But to count as hyperbolic it has to be larger in size than ε₂ in both, and no such range is 0.05 eV wide. Within that stretch it comes nearest at 2.72 eV, where ε is −1.4 + 24i across c and 5.1 + 26i along c."]}, "run_times": {"this_property": ["r²SCAN single point with independent-particle optics (9 atoms, 637 k-points, 135 bands, k·p interpolation between the k-points): 1.7 min on 4 vCPUs (AMD EPYC)."]}}